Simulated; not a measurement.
{"step": "Rh(CH2CHCHCH2)(Cp)* → Rh(cyclo[CCHCHCHCH])(CH2CHCHCH2)* + H*", "covered_by": "(Cp)*, 3 in the cell, or 1.7 a nm²", "abbreviations": {"Cp": "cyclopentadienyl, C5H5"}, "face": "Rh(211)", "about": "Part of a network of reactions for the thermal atomic layer deposition of Rh on itself. The slab was cut from the crystal at rev-vdW-DF2's lattice (a = 3.811 Å), and is 8.4 Å thick, with its lowest 50% of atoms held. It has (111) terraces three atoms wide, between (100) steps. In rev-vdW-DF2's tests of this slab with Cl, CO and an adatom, a finer k-mesh than the energies' moved an energy of adsorption by up to 0.02 eV (1.3%), a wider cell (where the site was the same) by 0.006 eV (0.4%), and more held layers by 0.03 eV (1.7%), where the percentages are of those energies' mean size. The clean slab has no moment in rev-vdW-DF2, but r²SCAN+rVV10 has a magnetic state that is 2 meV an atom lower, which isn't used.", "method": "Plane-wave PAW DFT in our DFT code. rev-vdW-DF2 made the structures and vibrations, from starts that learned potentials proposed, and r²SCAN+rVV10, optB88-vdW and RPBE are single points on those structures. optB88-vdW is close kin to rev-vdW-DF2, so their agreement shows little. RPBE has no dispersion, so it binds large fragments too weakly, to the slab and to each other. A star marks what is adsorbed. Energies are electronic, with no zero-point energy unless they say so. PET-MAD ran with D3 dispersion. The slab is Rh120, with its lowest 60 atoms held, in a cell of 1.78 nm² by 25 Å, with a dipole correction. Its k-mesh is 2×2 shifted for structures and 2×2 shifted for energies, which are extrapolated from a Gaussian smearing of 0.2 eV. Each energy had a search for lower electronic states. rev-vdW-DF2's also tested for a magnet, and the other methods have spin only where it found one. In a bond or a structure the slab's atoms are marked (s) and the layer's (l), and z is from the slab's highest atom under the layer alone. Atoms count as bonded within 1.22 times the sum of their covalent radii plus 0.1 Å, and hollows of different stacking aren't told apart. Wavenumbers are with the slab held still, so by the reduced mass the stretch of a bond to one of its atoms is too low, by up to about half where that atom is much the lighter. The layer is held still too, so the stretch of a heavy atom's bond to one of its light atoms can be several times too low. The layer's copies are spectators, and whatever the equation names is added to them. Every structure has that same count, which stay whole on the slab but are arranged anew, and its energy is taken against the layer alone, as its own search arranged it, which needn't be the lowest way. What is added can squeeze the spectators into the rest of a small cell, which can cost more than on a wide face at this coverage. Only a metal atom that is added, bare or in a complex, may bond to spectators, and not if one of its ligands is their like. Any other bond to one counts as another species, and so as another step. Whether such a layer would form, or last at a process's temperature, isn't tested here. Each reactant and product is at its lowest found, in a cell of its own with the whole layer. But Rh(CH2CHCHCH2)(Cp)* was sought by landing the free molecule, so a lower form may lie behind a barrier. A path may pass through such a form, and the values still count from the given one.", "the_layer_alone_in_rev-vdW-DF2": {"copies_by_their_bonds": {"C to 1 Rh (×5)": 3}}, "search": "The learned potential PET-MAD began 18 scans and 40 guesses with the bonds half made, tried tops in 64 further arrangements of the spectators, and refined the lowest. DFT tried 3 of its lowest paths, and a lower one may exist. Moves between sites, of the spectators too, are taken to be faster than the step.", "known_errors": ["Against 15 barriers of small molecules on Ru, Rh, Ir and NiAl, derived from measurements (three are those of functionals that match molecular beams, one of them RPBE), the mean absolute error was 0.41 eV (46% of the mean size) in rev-vdW-DF2, 0.50 (55%) in r²SCAN+rVV10, 0.35 (39%) in optB88-vdW and 0.16 (18%) in RPBE. On average rev-vdW-DF2 put the 7 from the gas 0.56 eV (77%) too low, the 5 splittings on the surface 0.29 eV (31%) too low and the 3 recombinations 0.28 eV (22%) too high. In rev-vdW-DF2, 29 differences between them of over 0.2 eV (0.87 on average) were 58% off, and 86% had the right sign. So rev-vdW-DF2 missed our pass mark (0.2 eV and 25%, with differences under 50% off and 85% right in sign). RPBE met it. Trends between faces are barely tested. No measured case had a halogen, a precursor or a large ligand, or was on Mo or a silicide.", "In all 26 whole reactions that were checked against tabulated enthalpies (of metal halides, carbonyls and RuO₄), all four methods put the way from the gaseous precursor to the film too far uphill, by a mean 1.6 to 1.9 eV a molecule (47% to 57% of the mean size). Their spread doesn't show this error, and how it's shared among the steps is unknown.", "That check is of clean faces. Among spectators only two values were checked, water's binding among O on Ru and CO's barrier to burning among O on Rh (with 0.44 of a layer, against the measured 0.5), and the mean absolute error was 0.18 eV (20% of the mean size) in rev-vdW-DF2, 0.33 (37%) in r²SCAN+rVV10, 0.18 (21%) in optB88-vdW and 0.27 (30%) in RPBE. These are too few for a pass.", "A lower arrangement may exist. A fragment that is no step's reactant has seldom had such a start.", "Of 161 random states and tops on covered faces, a search twice as long from another seed found one lower by over 0.1 eV for 29 (18%), by 1.12 eV at most, and only a higher one for 25. It found one for 1 of the 2 that had none.", "In 14 random cases with no spin in the narrower cells, VASP's r²SCAN+rVV10 gave the saddles' heights over their two ends within 0.008 eV of this program's on average (1.0% of their mean size), and 0.04 eV at worst."], "outcome": "The top is a saddle that was converged on DFT's forces, with a negative curvature along its mode. DFT relaxations from its two sides gave the structures before and after it. Those could stop at 0.05 eV/Å, so either may be a shelf and no true minimum.", "top_above_the_reactants_eV": {"covered": {"rev-vdW-DF2": 0.45, "r²SCAN+rVV10": 0.45, "optB88-vdW": 0.61, "RPBE": 0.57, "range": "0.16 eV, 31% of their mean size (0.16 eV without RPBE)"}, "clean": {"rev-vdW-DF2": 0.51, "r²SCAN+rVV10": 0.5, "optB88-vdW": 0.61, "RPBE": 0.59}}, "top_above_the_free_molecule_eV": {"covered": {"rev-vdW-DF2": -2.28, "r²SCAN+rVV10": -2.87, "optB88-vdW": -2.11, "RPBE": 1.08, "range": "3.95 eV, 189% of their mean size (0.76 eV without RPBE)", "signs": "differ, but only by RPBE's"}, "clean": {"rev-vdW-DF2": -3.33, "r²SCAN+rVV10": -3.88, "optB88-vdW": -3.18, "RPBE": -0.66}}, "rise_of_the_top_from_the_clean_face_eV": {"rev-vdW-DF2": 1.05, "r²SCAN+rVV10": 1.0, "optB88-vdW": 1.07, "RPBE": 1.75, "range": "0.75 eV, 62% of their mean size (0.07 eV without RPBE)", "signs": "agree"}, "entrance": "PET-MAD pressed the molecule through the layer onto the slab and lifted it off in several ways, and DFT relaxed only the highest point of the lowest one or two, with the height of its centre held and springs that keep its bonds from stretching far, which can raise it. A point whose layer then moved by over 0.8 Å is passed over, so the easiest way in may be lower. It lay 5.1 Å from the slab, and at -0.33 eV against the free molecule in rev-vdW-DF2. So no clear barrier over the gas was seen, but the potential may hide one further in.", "rates": {"about": "By transition-state theory, at kT/h over the highest in free energy of the top and the two sides, with no tunnelling, diffusion or count of equivalent paths. Where two fragments meet, a constant is per site, and is to be multiplied by both coverages. The adsorbate's atoms vibrate harmonically on a rigid slab, with imaginary modes and those under 50 cm⁻¹ raised to that, which understates the entropy of what is loosely bound. They leave out the layer's own vibrations and the entropy of its arrangements. The products apart have no energy here, so no rise to them is counted.", "°C": [200, 300, 400], "forward": {"rev-vdW-DF2_zero_point_change_to_the_top_eV": -0.16, "rev-vdW-DF2_prefactor_over_the_top_at_300_°C_per_s": "4.9e+12", "log10_rate_constant_per_s": {"rev-vdW-DF2": [9.5, 10.1, 10.6], "r²SCAN+rVV10": [9.5, 10.1, 10.6], "optB88-vdW": [7.9, 8.8, 9.4], "RPBE": [8.2, 9.1, 9.7], "range": [1.6, 1.3, 1.2], "range_without_RPBE": [1.6, 1.3, 1.2]}}, "from_the_gas": {"about": "Of an ideal gas that is trapped at every collision, and then either leaves or takes this step, on 15 sites a nm². It assumes a free way to where the path begins, which may be a ready hole in the layer, so the real chance may be orders of magnitude lower.", "collisions_per_site_and_s_at_10_Pa": [5400.0, 4900.0, 4500.0], "log10_chance_per_collision_if_the_way_in_is_free": {"rev-vdW-DF2": [0.0, 0.0, 0.0], "r²SCAN+rVV10": [0.0, 0.0, 0.0], "optB88-vdW": [0.0, 0.0, 0.0], "RPBE": [-15.3, -13.5, -12.2], "range": [15.3, 13.5, 12.2], "range_without_RPBE": [0.0, 0.0, 0.0]}}}, "in_rev-vdW-DF2": {"apart": {"Rh(CH2CHCHCH2)(Cp)*": "Rh to 5 Rh; C to 1 Rh (×4); C to 2 Rh", "H*": "H to 2 Rh"}, "along_the_path": {"before": {"eV_against_the_top_on_the_structures_mesh": -0.46, "parting_C14–H15_Å": 1.13, "bonded": "Rh to 5 Rh; C to 1 Rh (×4); C to 2 Rh"}, "top": {"eV_against_the_top_on_the_structures_mesh": 0.0, "parting_C14–H15_Å": 1.62, "bonded": "Rh to 5 Rh; C to 1 Rh (×4); C to 2 Rh; H to 1 Rh"}, "after": {"eV_against_the_top_on_the_structures_mesh": -0.64, "parting_C14–H15_Å": 2.89, "bonded": "Rh to 5 Rh; C to 1 Rh (×4); C to 2 Rh; H to 2 Rh"}}, "at_the_top": {"bonds_to_the_slab_Å": {"Rh1–Rh(s)": [2.58, 2.67, 2.69, 2.73, 2.84], "C2–Rh(s)": [2.11], "C5–Rh(s)": [2.18], "C7–Rh(s)": [2.22], "C14–Rh(s)": [2.09, 2.12], "H15–Rh(s)": [1.63], "C16–Rh(s)": [2.2]}, "own_bonds_Å": {"C2–C5": 1.46, "C5–C7": 1.44, "Rh1–C9": 2.19, "C7–C9": 1.5, "Rh1–C12": 2.38, "C12–C14": 1.48, "C14–C16": 1.47, "Rh1–C18": 2.3, "C16–C18": 1.46, "Rh1–C20": 2.14, "C12–C20": 1.43, "C18–C20": 1.43}, "bader_charge_e": -0.49, "bader_charges_e": {"Rh1": 0.25, "C2": -0.12, "C5": -0.08, "C7": -0.07, "C9": -0.12, "C12": -0.07, "C14": -0.18, "C16": -0.1, "C18": -0.09, "C20": -0.09}, "work_function_eV": {"the_layer_alone": 4.18, "with_it": 3.93}, "wavenumbers_cm-1": "822i 87 101 114 132 161 167 187 195 225 232 248 292 334 378 385 426 459 488 551 575 580 609 655 665 760 777 782 792 811 856 858 877 930 960 984 986 997 1023 1036 1054 1109 1128 1195 1235 1271 1334 1347 1363 1367 1385 1408 1775 2801 2887 2944 2977 2998 3019 3046 3097 3106 3115", "to_the_nearest_spectators_Å": ["H17–H(l) 1.70", "H4–H(l) 2.09", "C18–H(l) 2.64"], "structure_Å": "Rh1 0.00 0.00 0.81; C2 4.35 -2.74 2.02; H3 5.19 -3.13 2.60; H4 3.42 -3.31 2.19; C5 4.19 -1.29 2.09; H6 5.02 -0.73 2.56; C7 2.98 -0.55 1.88; H8 3.00 0.47 2.28; C9 1.60 -1.13 1.79; H10 1.17 -1.23 2.80; H11 1.59 -2.15 1.33; C12 -0.37 2.23 1.56; H13 0.26 3.04 1.17; C14 -1.83 2.22 1.38; H15 -2.32 3.74 1.61; C16 -2.27 1.07 2.18; H17 -3.26 0.88 2.60; C18 -1.10 0.45 2.78; H19 -1.15 -0.34 3.53; C20 0.04 1.27 2.54; H21 0.99 1.25 3.07; Rh(s) -0.41 1.24 -1.54; Rh(s) 0.13 -1.41 -1.44; Rh(s) 1.97 0.39 -0.81; Rh(s) -2.50 0.75 0.02; Rh(s) -2.01 -1.85 0.03; Rh(s) 4.87 -3.14 0.01; Rh(s) 4.22 -0.56 0.04; Rh(s) -2.92 3.47 0.11; H(l) -4.50 1.97 2.17; H(l) 3.61 -5.38 2.03; H(l) -2.82 -1.54 2.50"}}, "notes": ["In RPBE the reactant lies above the free molecule at this structure, so barriers and rates from that state mean little there."], "run_times": ["a search for a fragment's layers with the learned potential PET-MAD (220 atoms): 8,551 s on 16 vCPUs (AMD EPYC).", "anneals by molecular dynamics, and relaxations with a learned potential, and not DFT (150 atoms): 144 s on one shared H100.", "relaxations with a learned potential, and not DFT (150 atoms): 2 s on one shared H100.", "rev-vdW-DF2 relaxation of a slab in our DFT code, 5 runs (150 atoms): 359 to 1,028 s each on 16 vCPUs (AMD EPYC).", "rev-vdW-DF2 single point on a slab in our DFT code, with a search for lower electronic states, 4 runs (150 to 171 atoms): 117 to 520 s each on 16 vCPUs (AMD EPYC, Intel Xeon).", "a search for a fragment's poses with the learned potential PET-MAD (141 atoms): 1,648 s on 16 vCPUs (AMD EPYC).", "a search for a step's saddles with the learned potential PET-MAD, 2 runs (141 to 171 atoms): 2,199 to 2,630 s each on 16 vCPUs (AMD EPYC).", "a search for a fragment's poses among spectators with the learned potential PET-MAD (171 atoms): 3,059 s on 16 vCPUs (Intel Xeon).", "rev-vdW-DF2 search for a saddle and its ends in our DFT code, with the learned potential PET-MAD choosing the steps (171 atoms): 2,844 s on 16 vCPUs (Intel Xeon).", "r²SCAN+rVV10 single point on a slab in our DFT code, with a search for lower electronic states, 2 runs (150 to 171 atoms): 335 to 652 s each on 16 vCPUs (AMD EPYC, Intel Xeon).", "optB88-vdW single point on a slab in our DFT code, with a search for lower electronic states, 2 runs (150 to 171 atoms): 116 to 198 s each on 16 vCPUs (AMD EPYC, Intel Xeon).", "RPBE single point on a slab in our DFT code, with a search for lower electronic states, 2 runs (150 to 171 atoms): 73 to 78 s each on 16 vCPUs (AMD EPYC, Intel Xeon).", "rev-vdW-DF2 force constants of an adsorbate by finite differences in our DFT code, 4 runs (171 atoms): 1,553 to 2,666 s each on 16 vCPUs (AMD EPYC, Intel Xeon)."]}